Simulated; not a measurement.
{"formula": "K2AgRhBr6", "space_group": "P-3m1", "property": "relaxed structure and formation energy", "method": {"name": "r²SCAN+rVV10", "program": "dft"}, "notes": ["A learned potential took the relaxation's first steps, and DFT finished it. No distortion of lower symmetry was looked for, except any that an order of spins or orbitals brings, so the crystal may be unstable against one.", "The hull is built from a list of measured and predicted phases of these elements, in the same method. Most of those were relaxed by a learned potential and then loosely by DFT, which in a few left the potential's cell as it was.", "In our tests the cohesive energies of 22 transition metals missed by 0.4 eV per atom on average, and a compound carries its elements' errors in proportion.", "The formation energy is relative to bcc K, fcc Ag, fcc Rh and solid Br₂.", "Our list of phases has no other structure of this formula, so none was compared.", "r²SCAN+rVV10 puts Cu's and Ag's filled d levels too high, so such a compound's gap is typically 1 to 2 eV too narrow, and can close."], "structure": {"cell": {"a": 7.201, "c": 6.762}, "sites": [["K", "2d", "1/3", "2/3", 0.314], ["Ag", "1a", 0, 0, 0], ["Rh", "1b", 0, 0, 0.5], ["Br", "6i", 0.1645, 0.8355, 0.713]], "relaxed_in": "r²SCAN+rVV10", "before_relaxation": {"source": "a calculated one, made by putting other elements into a structure from the Materials Project or the Crystallography Open Database and relaxing it with the learned potential PET-OMat", "space_group": "P-3m1", "cell": {"a": 7.41, "c": 7.091}, "sites": [["K", "2d", "1/3", "2/3", 0.3391], ["Ag", "1a", 0, 0, 0], ["Rh", "1b", 0, 0, 0.5], ["Br", "6i", 0.1587, 0.8413, 0.7089]]}}, "values": {"formation_energy_eV_per_atom": -1.071, "energy_above_hull_meV_per_atom": 33, "cohesive_energy_eV_per_atom": 3.04, "band_gap_eV": 1.25, "gap_is_direct": false, "least_direct_gap_eV": 1.34, "density_g_per_cm3": 4.2, "volume_Å3_per_atom": 30.37, "magnetic_order": "none", "dimensions_of_bonding": 3, "is_polar": false, "nearest_neighbours_Å": {"Rh–Br": 2.51, "Ag–Br": 2.82, "K–Br": 3.42}, "neighbours": {"K": "9 Br (3 at 3.42 and 6 at 3.61 Å)", "Ag": "6 Br at 2.82 Å [AgBr₆ octahedron, angles 78 to 102°]", "Rh": "6 Br at 2.51 Å [RhBr₆ octahedron]", "Br": "1 Rh at 2.51 Å, 1 Ag at 2.82 Å (Rh–Br–Ag 78°) and 3 K (1 at 3.42 and 2 at 3.61 Å)"}, "shortest_distances_of_other_pairs_Å": {"Ag–Rh": 3.38}, "lowest_mixture_of_other_formulas": [{"formula": "K3RhBr6", "space_group": "P2_1/c", "share_of_atoms": 0.667, "formation_energy_eV_per_atom": -1.413, "structure_is_by_analogy": true}, {"formula": "AgBr", "space_group": "Fm-3m", "share_of_atoms": 0.2, "formation_energy_eV_per_atom": -0.436, "structure_is_from": "the Materials Project"}, {"formula": "RhBr3", "space_group": "C2/m", "share_of_atoms": 0.133, "formation_energy_eV_per_atom": -0.563, "structure_is_from": "the Materials Project"}], "energy_above_that_mixture_meV_per_atom": 33}, "notes_on_the_results": {"notes": ["Through its 6 Br, Ag shares faces with 2 Rh. Through its 6 Br, Rh shares faces with 2 Ag. That count leaves out K.", "No moments survive from a start with parallel spins.", "The band gap is indirect, from M to L. The least direct gap lies at M."], "on_the_method": {"known_error": "On compounds with a large volume per atom in our tests, it missed measured formation enthalpies by 0.06 eV per atom and volumes by 1.7% on average. Its competing phases and elements may have used any of our builds. Put on one zero, their energies agreed within 0.13 meV per atom in nine of ten, but about one magnetic run in fifty ended in another state."}}, "run_times": {"relaxation_and_ground_state": ["The learned potential PET-MAD, first guess at the structure, which DFT may not use (10 atoms): 14 s on 4 vCPUs (AMD EPYC).", "r²SCAN+rVV10 single point, 2 runs (10 atoms): 10 s (48 k-points, spin-polarised) and 13 s (150 k-points) on 4 vCPUs (Intel Xeon 6975P-C).", "r²SCAN+rVV10 relaxation (10 atoms, 48 k-points, 5 steps): 16 s on 4 vCPUs (Intel Xeon 6975P-C).", "r²SCAN+rVV10 single point with band energies, 3 runs (10 atoms, 48 k-points): from 7 s (bands at 21 k-points) to 14 s (bands at 41 k-points) on 4 vCPUs (Intel Xeon 6975P-C), summing to 31 s.", "Together these used 5.6 vCPU-minutes."]}}